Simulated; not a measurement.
{"series": "Fluorite oxides with 2 Gd on cation sites and 1 anion vacancy, in a cell of 32 formula units, as a (111) film at -1% strain", "what_changes": "the host", "about": "These values are gathered from the members' own records, and the series may have further members that aren't given here. A pair of members is compared in the methods that have both. The methods disagree on it if two put it in opposite orders, each by more than any stated margin, and it's otherwise too close to tell if one is within that margin. Signs are counted likewise. A percentage is null where the mean size is within the margin. Agreement between methods doesn't show that they're right.", "quantities": [{"quantity": "the tetragonal (P4₂/nmc) phase's energy over that of the polar phase in the film's named orientation, in meV per formula unit", "methods_and_checks": ["DFT, from structures that the learned potential PET-MAD proposed. Each semilocal functional has its own relaxations, and any other method is a single point on those of r²SCAN+rVV10. A film is a bulk cell, strained from its own composition's stress-free polar phase. This phase takes its lowest orientation on that plane in r²SCAN+rVV10, while the polar one that it's set against isn't turned. The other methods mostly keep that orientation, which needn't be their lowest. The nearest checks against measurements follow, for r²SCAN+rVV10. The tetragonal phase's energy over the monoclinic's at 0 K, against the heats of that change in hot HfO2 and ZrO2: 28% too high on 2 values (mark 30%); the change is 98% off. This missed our marks. Whether the dopants with which one lab found a high remanent polarisation (Y, La, Sr, Ba, Nd, Sm and Er) favour polar over monoclinic HfO2, at 6.25%, more than those with a low one (Al, Ga, In, Mg, Co and Ni): 42 of 42 pairs go the right way. This met our marks. The order within either group wasn't tested. Which way HfO2's phases move with more Y, Sr, Ba, Mg or Ce, against experiment: 5 of 6 go the right way. This met our marks. The wrong one is Mg's."], "members": [{"member": "Hf0.5Zr0.5O2", "r²SCAN+rVV10": 10.8, "r²SCAN": 14.4, "PBEsol": 9.7, "LDA": -5.5, "HSE06": 11.1}, {"member": "HfO2", "note": "Its own record lists a doubt. The cell that is listed as tetragonal is so only on average. It has distorted with the cell's own period, and only 38% of the Hf and Zr that could have eight bonds keep them. An undistorted tetragonal phase would lie higher.", "r²SCAN+rVV10": 29.7, "r²SCAN": 31.3, "PBEsol": 26.4, "LDA": 20.5, "HSE06": 22.5}, {"member": "ZrO2", "r²SCAN": 3.1, "PBEsol": -3.7, "LDA": -24.6, "HSE06": 4.3}]}, {"quantity": "the best-oriented polar phase's energy over that of the polar phase in the film's named orientation, in meV per formula unit", "methods_and_checks": ["DFT, from structures that the learned potential PET-MAD proposed. Each semilocal functional has its own relaxations, and any other method is a single point on those of r²SCAN+rVV10. A film is a bulk cell, strained from its own composition's stress-free polar phase. This phase takes its lowest orientation on that plane in r²SCAN+rVV10, while the polar one that it's set against isn't turned. The other methods mostly keep that orientation, which needn't be their lowest. The nearest checks against measurements follow, for r²SCAN+rVV10. The tetragonal phase's energy over the monoclinic's at 0 K, against the heats of that change in hot HfO2 and ZrO2: 28% too high on 2 values (mark 30%); the change is 98% off. This missed our marks. Whether the dopants with which one lab found a high remanent polarisation (Y, La, Sr, Ba, Nd, Sm and Er) favour polar over monoclinic HfO2, at 6.25%, more than those with a low one (Al, Ga, In, Mg, Co and Ni): 42 of 42 pairs go the right way. This met our marks. The order within either group wasn't tested. Which way HfO2's phases move with more Y, Sr, Ba, Mg or Ce, against experiment: 5 of 6 go the right way. This met our marks. The wrong one is Mg's."], "members": [{"member": "Hf0.5Zr0.5O2", "r²SCAN+rVV10": 0.0, "r²SCAN": 0.0, "PBEsol": 0.0, "LDA": 0.0, "HSE06": 0.0}, {"member": "HfO2", "r²SCAN+rVV10": 0.0, "r²SCAN": 0.0, "PBEsol": 0.0, "LDA": 0.0, "HSE06": 0.0}, {"member": "ZrO2", "r²SCAN+rVV10": -0.7, "r²SCAN": -0.8, "PBEsol": -0.7, "LDA": -0.6, "HSE06": -0.7}], "agreement": {"margin": 2.0, "all methods": {"on_each_member's_sign": {"agree": 0, "disagree": 0, "too_close_to_tell": 3}, "on_each_pair's_order": {"agree": 0, "disagree": 0, "too_close_to_tell": 3}}, "r²SCAN against r²SCAN+rVV10": {"on_each_member's_sign": {"agree": 0, "disagree": 0, "too_close_to_tell": 3}, "on_each_pair's_order": {"agree": 0, "disagree": 0, "too_close_to_tell": 3}, "mean_difference": -0.0333, "mean_absolute_difference_as_percent_of_the_mean_size": null, "mean_absolute_difference_in_changes_between_members_as_percent_of_their_mean_size": null}, "PBEsol against r²SCAN+rVV10": {"on_each_member's_sign": {"agree": 0, "disagree": 0, "too_close_to_tell": 3}, "on_each_pair's_order": {"agree": 0, "disagree": 0, "too_close_to_tell": 3}, "mean_difference": 0.0, "mean_absolute_difference_as_percent_of_the_mean_size": null, "mean_absolute_difference_in_changes_between_members_as_percent_of_their_mean_size": null}, "LDA against r²SCAN+rVV10": {"on_each_member's_sign": {"agree": 0, "disagree": 0, "too_close_to_tell": 3}, "on_each_pair's_order": {"agree": 0, "disagree": 0, "too_close_to_tell": 3}, "mean_difference": 0.0333, "mean_absolute_difference_as_percent_of_the_mean_size": null, "mean_absolute_difference_in_changes_between_members_as_percent_of_their_mean_size": null}, "HSE06 against r²SCAN+rVV10": {"on_each_member's_sign": {"agree": 0, "disagree": 0, "too_close_to_tell": 3}, "on_each_pair's_order": {"agree": 0, "disagree": 0, "too_close_to_tell": 3}, "mean_difference": 0.0, "mean_absolute_difference_as_percent_of_the_mean_size": null, "mean_absolute_difference_in_changes_between_members_as_percent_of_their_mean_size": null}}}, {"quantity": "the polar phase's gap, in eV", "methods_and_checks": ["DFT, from structures that the learned potential PET-MAD proposed. Each semilocal functional has its own relaxations, and any other method is a single point on those of r²SCAN+rVV10. A film is a bulk cell, strained from its own composition's stress-free polar phase. The gap counts a defect's level. The nearest checks against measurements follow. The HSE06 gap, against a film of Hf0.5Zr0.5O2: 6% too high on 1 value (mark 10%). This met our marks."], "members": [{"member": "Hf0.5Zr0.5O2", "r²SCAN+rVV10": 3.76, "r²SCAN": 3.83, "PBEsol": 3.35, "LDA": 3.31, "HSE06": 4.85}, {"member": "HfO2", "r²SCAN+rVV10": 3.77, "r²SCAN": 3.86, "PBEsol": 3.37, "LDA": 3.32, "HSE06": 4.88}, {"member": "ZrO2", "r²SCAN+rVV10": 3.97, "r²SCAN": 4.0, "PBEsol": 3.51, "LDA": 3.71, "HSE06": 5.06}], "agreement": {"margin": 0.03, "all methods": {"on_each_member's_sign": {"agree": 3, "disagree": 0}, "on_each_pair's_order": {"agree": 2, "disagree": 0, "too_close_to_tell": 1}}, "r²SCAN against r²SCAN+rVV10": {"on_each_member's_sign": {"agree": 3, "disagree": 0}, "on_each_pair's_order": {"agree": 2, "disagree": 0, "too_close_to_tell": 1}, "mean_difference": 0.0633, "mean_absolute_difference_as_percent_of_the_mean_size": 1.7, "mean_absolute_difference_in_changes_between_members_as_percent_of_their_mean_size": 28.6}, "PBEsol against r²SCAN+rVV10": {"on_each_member's_sign": {"agree": 3, "disagree": 0}, "on_each_pair's_order": {"agree": 2, "disagree": 0, "too_close_to_tell": 1}, "mean_difference": -0.423, "mean_absolute_difference_as_percent_of_the_mean_size": 11.0, "mean_absolute_difference_in_changes_between_members_as_percent_of_their_mean_size": 28.6}, "LDA against r²SCAN+rVV10": {"on_each_member's_sign": {"agree": 3, "disagree": 0}, "on_each_pair's_order": {"agree": 2, "disagree": 0, "too_close_to_tell": 1}, "mean_difference": -0.387, "mean_absolute_difference_as_percent_of_the_mean_size": 10.1, "mean_absolute_difference_in_changes_between_members_as_percent_of_their_mean_size": 90.5}, "HSE06 against r²SCAN+rVV10": {"on_each_member's_sign": {"agree": 3, "disagree": 0}, "on_each_pair's_order": {"agree": 2, "disagree": 0, "too_close_to_tell": 1}, "mean_difference": 1.1, "mean_absolute_difference_as_percent_of_the_mean_size": 28.6, "mean_absolute_difference_in_changes_between_members_as_percent_of_their_mean_size": 9.5}}}, {"quantity": "the barrier to uniform reversal by the tetragonal structure, in meV per formula unit", "methods_and_checks": ["DFT, from structures that the learned potential PET-MAD proposed. Each semilocal functional has its own relaxations, and any other method is a single point on those of r²SCAN+rVV10. A film is a bulk cell, strained from its own composition's stress-free polar phase. A barrier is its top over the starting state, so it leaves out the larger climb from any lower structure on the way. Barriers have no measured values. The nearest checks against measurements follow, for r²SCAN+rVV10. The steepest slope of a uniform reversal's energy against its polarisation, on the route where it's least, against the coercive fields along c of (111) HfO2 films with Ce, Y or Zr: 7.7 times as large on 5 values (mark 50%). This missed our marks. Films switch by nuclei and moving walls."], "members": [{"member": "Hf0.5Zr0.5O2", "r²SCAN+rVV10": 53.5, "r²SCAN": 50.8, "PBEsol": 49.5, "LDA": 47.0, "HSE06": 48.4}, {"member": "HfO2", "r²SCAN+rVV10": 71.3, "r²SCAN": 70.7, "PBEsol": 65.0, "LDA": 62.3, "HSE06": 63.4}, {"member": "ZrO2", "r²SCAN+rVV10": 31.2, "r²SCAN": 29.8, "PBEsol": 30.8, "LDA": 30.0, "HSE06": 29.6}], "agreement": {"margin": 2.0, "all methods": {"on_each_member's_sign": {"agree": 3, "disagree": 0}, "on_each_pair's_order": {"agree": 3, "disagree": 0}}, "r²SCAN against r²SCAN+rVV10": {"on_each_member's_sign": {"agree": 3, "disagree": 0}, "on_each_pair's_order": {"agree": 3, "disagree": 0}, "mean_difference": -1.57, "mean_absolute_difference_as_percent_of_the_mean_size": 3.0, "mean_absolute_difference_in_changes_between_members_as_percent_of_their_mean_size": 5.2}, "PBEsol against r²SCAN+rVV10": {"on_each_member's_sign": {"agree": 3, "disagree": 0}, "on_each_pair's_order": {"agree": 3, "disagree": 0}, "mean_difference": -3.57, "mean_absolute_difference_as_percent_of_the_mean_size": 6.9, "mean_absolute_difference_in_changes_between_members_as_percent_of_their_mean_size": 14.7}, "LDA against r²SCAN+rVV10": {"on_each_member's_sign": {"agree": 3, "disagree": 0}, "on_each_pair's_order": {"agree": 3, "disagree": 0}, "mean_difference": -5.57, "mean_absolute_difference_as_percent_of_the_mean_size": 10.7, "mean_absolute_difference_in_changes_between_members_as_percent_of_their_mean_size": 19.5}, "HSE06 against r²SCAN+rVV10": {"on_each_member's_sign": {"agree": 3, "disagree": 0}, "on_each_pair's_order": {"agree": 3, "disagree": 0}, "mean_difference": -4.87, "mean_absolute_difference_as_percent_of_the_mean_size": 9.4, "mean_absolute_difference_in_changes_between_members_as_percent_of_their_mean_size": 15.7}}}, {"quantity": "the barrier to uniform reversal across the cation planes, in meV per formula unit", "methods_and_checks": ["DFT, from structures that the learned potential PET-MAD proposed. Each semilocal functional has its own relaxations, and any other method is a single point on those of r²SCAN+rVV10. A film is a bulk cell, strained from its own composition's stress-free polar phase. A barrier is its top over the starting state, so it leaves out the larger climb from any lower structure on the way. Barriers have no measured values. The nearest checks against measurements follow, for r²SCAN+rVV10. The steepest slope of a uniform reversal's energy against its polarisation, on the route where it's least, against the coercive fields along c of (111) HfO2 films with Ce, Y or Zr: 7.7 times as large on 5 values (mark 50%). This missed our marks. Films switch by nuclei and moving walls."], "members": [{"member": "Hf0.5Zr0.5O2", "r²SCAN+rVV10": 137.2, "r²SCAN": 148.7, "PBEsol": 139.8, "LDA": 137.8, "HSE06": 165.3}, {"member": "HfO2", "r²SCAN+rVV10": 154.1, "r²SCAN": 166.0, "PBEsol": 155.1, "LDA": 152.9, "HSE06": 179.7}, {"member": "ZrO2", "r²SCAN+rVV10": 141.6, "r²SCAN": 153.7, "PBEsol": 144.3, "LDA": 141.6, "HSE06": 174.7}], "agreement": {"margin": 2.0, "all methods": {"on_each_member's_sign": {"agree": 3, "disagree": 0}, "on_each_pair's_order": {"agree": 3, "disagree": 0}}, "r²SCAN against r²SCAN+rVV10": {"on_each_member's_sign": {"agree": 3, "disagree": 0}, "on_each_pair's_order": {"agree": 3, "disagree": 0}, "mean_difference": 11.8, "mean_absolute_difference_as_percent_of_the_mean_size": 8.2, "mean_absolute_difference_in_changes_between_members_as_percent_of_their_mean_size": 3.6}, "PBEsol against r²SCAN+rVV10": {"on_each_member's_sign": {"agree": 3, "disagree": 0}, "on_each_pair's_order": {"agree": 3, "disagree": 0}, "mean_difference": 2.1, "mean_absolute_difference_as_percent_of_the_mean_size": 1.5, "mean_absolute_difference_in_changes_between_members_as_percent_of_their_mean_size": 10.1}, "LDA against r²SCAN+rVV10": {"on_each_member's_sign": {"agree": 3, "disagree": 0}, "on_each_pair's_order": {"agree": 3, "disagree": 0}, "mean_difference": -0.2, "mean_absolute_difference_as_percent_of_the_mean_size": 0.4, "mean_absolute_difference_in_changes_between_members_as_percent_of_their_mean_size": 10.7}, "HSE06 against r²SCAN+rVV10": {"on_each_member's_sign": {"agree": 3, "disagree": 0}, "on_each_pair's_order": {"agree": 3, "disagree": 0}, "mean_difference": 28.9, "mean_absolute_difference_as_percent_of_the_mean_size": 20.1, "mean_absolute_difference_in_changes_between_members_as_percent_of_their_mean_size": 44.4}}}, {"quantity": "the barrier on the lowest free path found, in meV per formula unit", "methods_and_checks": ["DFT, from structures that the learned potential PET-MAD proposed. Each semilocal functional has its own relaxations, and any other method is a single point on those of r²SCAN+rVV10. A film is a bulk cell, strained from its own composition's stress-free polar phase. A barrier is its top over the starting state, so it leaves out the larger climb from any lower structure on the way. On a free path the rows of atoms needn't reverse in step, so its barrier depends on the cell's size. The main method is r²SCAN+rVV10. The other methods have only the saddle that is highest in the main one. Barriers have no measured values. The nearest checks against measurements follow, for r²SCAN+rVV10. The steepest slope of a uniform reversal's energy against its polarisation, on the route where it's least, against the coercive fields along c of (111) HfO2 films with Ce, Y or Zr: 7.7 times as large on 5 values (mark 50%). This missed our marks. Films switch by nuclei and moving walls."], "members": [{"member": "Hf0.5Zr0.5O2", "r²SCAN+rVV10": 42.6, "r²SCAN": 42.6, "PBEsol": 40.0, "LDA": 35.8, "HSE06": 39.7}, {"member": "HfO2", "r²SCAN+rVV10": 42.3, "r²SCAN": 36.8, "PBEsol": 34.4, "LDA": 41.1, "HSE06": 33.2}, {"member": "ZrO2", "r²SCAN+rVV10": 17.1, "r²SCAN": 17.2, "PBEsol": 17.4, "LDA": 15.5, "HSE06": 16.2}], "agreement": {"margin": 2.0, "all methods": {"on_each_member's_sign": {"agree": 3, "disagree": 0}, "on_each_pair's_order": {"agree": 2, "disagree": 1}}, "r²SCAN against r²SCAN+rVV10": {"on_each_member's_sign": {"agree": 3, "disagree": 0}, "on_each_pair's_order": {"agree": 2, "disagree": 0, "too_close_to_tell": 1}, "mean_difference": -1.8, "mean_absolute_difference_as_percent_of_the_mean_size": 5.5, "mean_absolute_difference_in_changes_between_members_as_percent_of_their_mean_size": 22.0}, "PBEsol against r²SCAN+rVV10": {"on_each_member's_sign": {"agree": 3, "disagree": 0}, "on_each_pair's_order": {"agree": 2, "disagree": 0, "too_close_to_tell": 1}, "mean_difference": -3.4, "mean_absolute_difference_as_percent_of_the_mean_size": 10.6, "mean_absolute_difference_in_changes_between_members_as_percent_of_their_mean_size": 32.2}, "LDA against r²SCAN+rVV10": {"on_each_member's_sign": {"agree": 3, "disagree": 0}, "on_each_pair's_order": {"agree": 2, "disagree": 0, "too_close_to_tell": 1}, "mean_difference": -3.2, "mean_absolute_difference_as_percent_of_the_mean_size": 9.4, "mean_absolute_difference_in_changes_between_members_as_percent_of_their_mean_size": 22.0}, "HSE06 against r²SCAN+rVV10": {"on_each_member's_sign": {"agree": 3, "disagree": 0}, "on_each_pair's_order": {"agree": 2, "disagree": 0, "too_close_to_tell": 1}, "mean_difference": -4.3, "mean_absolute_difference_as_percent_of_the_mean_size": 12.6, "mean_absolute_difference_in_changes_between_members_as_percent_of_their_mean_size": 32.2}}}, {"quantity": "the polarisation that reverses by the tetragonal structure, in μC/cm²", "methods_and_checks": ["DFT, from structures that the learned potential PET-MAD proposed. Each semilocal functional has its own relaxations, and any other method is a single point on those of r²SCAN+rVV10. A film is a bulk cell, strained from its own composition's stress-free polar phase. The nearest checks against measurements follow, for r²SCAN+rVV10. The polarisation by the tetragonal route, against spontaneous ones inferred from Y-doped HfO2 films: 12% off on 3 values (mark 20%). This met our marks. That polarisation, against √3 times the remanent one of (111) HfO2 films with Ce, Y or Zr: 2.1 times as large on 5 values (mark 20%); the changes are 46% off; 2 of 2 go the right way. This missed our marks. A remanent value counts only the part of a film that is polar and switches."], "members": [{"member": "Hf0.5Zr0.5O2", "r²SCAN+rVV10": 50.6, "r²SCAN": 48.8, "PBEsol": 50.9, "LDA": 52.7}, {"member": "HfO2", "r²SCAN+rVV10": 50.9, "r²SCAN": 49.1, "PBEsol": 51.1, "LDA": 53.2}, {"member": "ZrO2", "r²SCAN+rVV10": 49.1, "r²SCAN": 47.7, "PBEsol": 50.0, "LDA": 46.7}], "agreement": {"margin": 0.3, "all methods": {"on_each_member's_sign": {"agree": 3, "disagree": 0}, "on_each_pair's_order": {"agree": 2, "disagree": 0, "too_close_to_tell": 1}}, "r²SCAN against r²SCAN+rVV10": {"on_each_member's_sign": {"agree": 3, "disagree": 0}, "on_each_pair's_order": {"agree": 2, "disagree": 0, "too_close_to_tell": 1}, "mean_difference": -1.67, "mean_absolute_difference_as_percent_of_the_mean_size": 3.3, "mean_absolute_difference_in_changes_between_members_as_percent_of_their_mean_size": 22.2}, "PBEsol against r²SCAN+rVV10": {"on_each_member's_sign": {"agree": 3, "disagree": 0}, "on_each_pair's_order": {"agree": 2, "disagree": 0, "too_close_to_tell": 1}, "mean_difference": 0.467, "mean_absolute_difference_as_percent_of_the_mean_size": 0.9, "mean_absolute_difference_in_changes_between_members_as_percent_of_their_mean_size": 38.9}, "LDA against r²SCAN+rVV10": {"on_each_member's_sign": {"agree": 3, "disagree": 0}, "on_each_pair's_order": {"agree": 2, "disagree": 0, "too_close_to_tell": 1}, "mean_difference": 0.667, "mean_absolute_difference_as_percent_of_the_mean_size": 4.5, "mean_absolute_difference_in_changes_between_members_as_percent_of_their_mean_size": 261.1}}}, {"quantity": "the polarisation that reverses across the cation planes, in μC/cm²", "methods_and_checks": ["DFT, from structures that the learned potential PET-MAD proposed. Each semilocal functional has its own relaxations, and any other method is a single point on those of r²SCAN+rVV10. A film is a bulk cell, strained from its own composition's stress-free polar phase. The nearest checks against measurements follow, for r²SCAN+rVV10. The polarisation by the tetragonal route, against spontaneous ones inferred from Y-doped HfO2 films: 12% off on 3 values (mark 20%). This met our marks. That polarisation, against √3 times the remanent one of (111) HfO2 films with Ce, Y or Zr: 2.1 times as large on 5 values (mark 20%); the changes are 46% off; 2 of 2 go the right way. This missed our marks. A remanent value counts only the part of a film that is polar and switches."], "members": [{"member": "Hf0.5Zr0.5O2", "r²SCAN+rVV10": 65.1, "r²SCAN": 66.5, "PBEsol": 65.3, "LDA": 65.3}, {"member": "HfO2", "r²SCAN+rVV10": 66.1, "r²SCAN": 67.4, "PBEsol": 66.2, "LDA": 66.0}, {"member": "ZrO2", "r²SCAN+rVV10": 67.0, "r²SCAN": 67.9, "PBEsol": 66.8, "LDA": 72.3}], "agreement": {"margin": 0.3, "all methods": {"on_each_member's_sign": {"agree": 3, "disagree": 0}, "on_each_pair's_order": {"agree": 3, "disagree": 0}}, "r²SCAN against r²SCAN+rVV10": {"on_each_member's_sign": {"agree": 3, "disagree": 0}, "on_each_pair's_order": {"agree": 3, "disagree": 0}, "mean_difference": 1.2, "mean_absolute_difference_as_percent_of_the_mean_size": 1.8, "mean_absolute_difference_in_changes_between_members_as_percent_of_their_mean_size": 26.3}, "PBEsol against r²SCAN+rVV10": {"on_each_member's_sign": {"agree": 3, "disagree": 0}, "on_each_pair's_order": {"agree": 3, "disagree": 0}, "mean_difference": 0.0333, "mean_absolute_difference_as_percent_of_the_mean_size": 0.3, "mean_absolute_difference_in_changes_between_members_as_percent_of_their_mean_size": 21.1}, "LDA against r²SCAN+rVV10": {"on_each_member's_sign": {"agree": 3, "disagree": 0}, "on_each_pair's_order": {"agree": 3, "disagree": 0}, "mean_difference": 1.8, "mean_absolute_difference_as_percent_of_the_mean_size": 2.8, "mean_absolute_difference_in_changes_between_members_as_percent_of_their_mean_size": 284.2}}}]}